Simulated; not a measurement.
{"formula": "Rb3NaCd2F9", "space_group": "P-3m1", "property": "relaxed structure and formation energy", "method": {"name": "r²SCAN", "program": "dft", "known_error": "On oxides and halides in our tests, it missed measured formation enthalpies by 0.07 eV per atom and volumes by 1% on average. Its competing phases and elements may have used any of our builds. Put on one zero, their energies agreed within 0.13 meV per atom in nine of ten, but about one magnetic run in fifty ended in another state."}, "notes": ["A learned potential took the relaxation's first steps, and DFT finished it. No distortion of lower symmetry was looked for, except any that an order of spins or orbitals brings, so the crystal may be unstable against one.", "The hull is built from a list of measured and predicted phases of these elements, in the same method. Most of those were relaxed by a learned potential and then loosely by DFT, which in a few left the potential's cell as it was.", "The states at the Fermi level are averaged over about 0.1 eV.", "A label such as Rb1 counts that element's sites, in the structure's order.", "The formation energy is relative to bcc Rb, bcc Na, hcp Cd and F₂ molecules.", "Our list of phases has no other structure of this formula, so none was compared.", "Without a U, r²SCAN can turn an insulating oxide or halide with moments into a metal.", "r²SCAN can give a metal moments that are too large, or that the real one lacks, and can choose the wrong order."], "caution": "Some of these results are doubtful; see the notes after them.", "structure": {"cell": {"a": 6.16, "c": 7.585}, "sites": [["Rb", "1a", 0, 0, 0], ["Rb", "2d", "1/3", "2/3", 0.3494], ["Na", "1b", 0, 0, 0.5], ["Cd", "2d", "1/3", "2/3", 0.8325], ["F", "3e", 0.5, 0, 0], ["F", "6i", 0.1682, 0.8318, 0.6745]], "relaxed_in": "r²SCAN", "before_relaxation": {"source": "a calculated one from the Alexandria database", "space_group": "P-3m1", "cell": {"a": 6.295, "c": 7.753}, "sites": [["Rb", "1a", 0, 0, 0], ["Rb", "2d", "1/3", "2/3", 0.3498], ["Na", "1b", 0, 0, 0.5], ["Cd", "2d", "1/3", "2/3", 0.8328], ["F", "3e", 0.5, 0, 0], ["F", "6i", 0.1687, 0.8313, 0.6748]]}}, "values": {"formation_energy_eV_per_atom": -2.614, "energy_above_hull_meV_per_atom": 0, "cohesive_energy_eV_per_atom": 3.51, "band_gap_eV": 0.0, "states_at_fermi_level_per_eV_per_atom": 0.21, "unenhanced_sommerfeld_coefficient_mJ_per_K2_per_mol_of_atoms": 0.49, "density_g_per_cm3": 4.5, "volume_Å3_per_atom": 16.62, "magnetic_order": "ferromagnetic", "kind_of_order_is_decided_in_this_method": false, "net_moment_μB_per_formula_unit": 1.0, "dimensions_of_bonding": 3, "is_polar": false, "nearest_neighbours_Å": {"Cd–F": 2.13, "Na–F": 2.23, "Rb–F": 3.03}, "neighbours": {"Rb1": "12 F (6 at 3.05 and 6 at 3.08 Å) [RbF₁₂ cuboctahedron]", "Rb2": "12 F (3 at 3.03, 6 at 3.09 and 3 at 3.19 Å) [RbF₁₂ cuboctahedron]", "Na": "6 F at 2.23 Å [NaF₆ octahedron]", "Cd": "6 F (3 at 2.13 and 3 at 2.19 Å) [CdF₆ octahedron]", "F1": "2 Cd at 2.19 Å (180° apart) and 4 Rb (2 at 3.08 and 2 at 3.19 Å)", "F2": "1 Cd at 2.13 Å, 1 Na at 2.23 Å and 4 Rb (1 at 3.03, 1 at 3.05 and 2 at 3.09 Å)"}, "shortest_distances_of_other_pairs_Å": {"Rb–Cd": 3.66, "Rb–Na": 3.74}, "lowest_mixture_of_other_formulas": [{"formula": "Rb4NaCd3F12", "space_group": "Im-3m", "share_of_atoms": 0.667, "formation_energy_eV_per_atom": -2.641, "structure_is_from": "Alexandria"}, {"formula": "Rb2NaCdF6", "space_group": "Fm-3m", "share_of_atoms": 0.333, "formation_energy_eV_per_atom": -2.559, "structure_is_from": "Alexandria"}], "energy_above_that_mixture_meV_per_atom": -1}, "notes_on_the_results": {"notes": ["Through its 6 F, Na shares corners with 6 Cd. Through its 6 F, Cd shares corners with 3 Na and 3 Cd (Cd–F–Cd 180°). That count leaves out Rb.", "The relaxed crystal is itself among the listed phases, one from Alexandria.", "The magnetic order is undecided, since a rougher run with opposed spins, which are slight within the atomic spheres, ended near or below parallel spins and wasn't followed up.", "Its Fermi level lies about 0.2 eV below a gap of about 5.1 eV, with 1 hole between them for every 15 atoms."]}, "run_times": {"relaxation_and_ground_state": ["The learned potential PET-MAD, first guess at the structure, which DFT may not use (15 atoms): 16 s on 4 vCPUs (AMD EPYC).", "r²SCAN single point, 6 runs (15 atoms): from 4 s (135 k-points, light settings) to 32 s (135 k-points, spin-polarised, light settings) on 4 vCPUs, summing to 1.9 min.", "r²SCAN single point, 6 runs: from 11 s (30 atoms, 72 k-points, spin-polarised, light settings) to 17 s (15 atoms, 448 k-points, spin-polarised) on 16 vCPUs (Intel Xeon), summing to 83 s.", "r²SCAN relaxation (15 atoms, 144 k-points, spin-polarised, 5 steps): 10 s on 16 vCPUs (AMD EPYC).", "r²SCAN single point with band energies, 2 runs (15 atoms, 448 k-points, spin-polarised): 13 s (bands at 18 k-points) and 16 s (bands at 117 k-points) on 16 vCPUs.", "Together these used 41 vCPU-minutes."]}}